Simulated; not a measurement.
{"formula": "Rb2CaVCl6", "space_group": "Fm-3m", "property": "band gap", "method": {"name": "HSE06, without phonons or spin–orbit coupling", "program": "dft", "known_error": "In our tests on 44 magnetic insulators of 3d metals, HSE06 missed the measured gap, mostly an edge of absorption, by 0.7 eV on average, and was usually too wide."}, "notes": ["Whether the gap is direct is judged in the zone of the magnetic cell, which is twice as large as the crystal's primitive cell and folds its bands.", "Excitations within a partly filled d shell can absorb light far below this gap.", "The remaining notes are on the crystal's structure and ground state.", "r²SCAN+U+rVV10 can choose the wrong magnetic order, or give one to a crystal that really has none."], "structure": {"cell": {"a": 10.278}, "sites": [["Rb", "8c", 0.25, 0.25, 0.25], ["Ca", "4a", 0, 0, 0], ["V", "4b", 0.5, 0.5, 0.5], ["Cl", "24e", 0.259, 0, 0]], "relaxed_in": "r²SCAN+U+rVV10 (U = 1 eV on V)", "starting_structure": "a calculated one from the Alexandria database"}, "values": {"band_gap_eV": 4.27, "gap_type": "direct", "least_direct_gap_eV": 4.27, "sizes_of_the_largest_moments_within_atomic_spheres_μB": {"V": 2.49}}, "ground_state": {"method": "r²SCAN+U+rVV10", "program": "dft", "energy_above_hull_meV_per_atom": 20, "band_gap_eV": 3.2, "magnetic_order": "antiferromagnetic"}, "run_times": {"this_property": ["HSE06 single point with band energies (20 atoms, 18 k-points, bands at 5 k-points, spin-polarised): 48 s on 16 vCPUs (Intel Xeon)."]}}